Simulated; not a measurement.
{"formula": "Ca3CeTi4O12", "space_group": "Pm", "property": "electric field gradients and quadrupole couplings", "method": {"name": "r²SCAN+U (U = 1 eV on Ce and 1.4 eV on Ti)", "program": "dft", "known_error": "In our tests on 74 crystals, none a known magnet or with a U, 83 quadrupole couplings lay typically 10% from the measured ones, but small ones can be far off, and in four salts with nearly degenerate d orbitals Fe's Mössbauer splittings were mostly 1.6 to 3 times too large."}, "notes": ["The gradients are for atoms at rest. Vzz is the tensor's principal value of largest size. A coupling is the size of eQVzz/h, for the isotope's tabulated quadrupole moment Q (Stone, IAEA, INDC(NDS)-0833, 2021). A site's number counts its element's sites in the structure's order.", "Spin–orbit coupling is left out, which can move the gradients at and beside Ce. In our tests it moved some heavy elements' by next to nothing, and Bi's in Bi₂Se₃ by over half.", "The gradients are those of the magnetic state, whose order, uneven filling of the orbitals or slight distortion can give a site a gradient or an asymmetry that the structure's symmetry forbids. Where it makes a site's atoms differ, the largest is given. An NQR line leaves out the hyperfine field of that order, which would split it.", "The remaining notes are on the crystal's structure and ground state.", "r²SCAN+U can choose the wrong magnetic order, or give one to a crystal that really has none."], "caution": "Some of these results are doubtful; see the notes after them.", "structure": {"cell": {"a": 5.416, "b": 7.705, "c": 5.488, "beta": 90.13}, "sites": [["Ca", "1a", 0, 0, 0], ["Ca", "1a", 0.4843, 0, 0.5053], ["Ca", "1b", 0.5013, 0.5, 0.5873], ["Ce", "1b", 0.9855, 0.5, 0.0837], ["Ti", "2c", 0.4916, 0.2453, 0.0447], ["Ti", "2c", 0.9931, 0.2461, 0.5446], ["O", "1a", 0.57, 0, 0.0709], ["O", "1a", 0.914, 0, 0.5604], ["O", "1b", 0.0701, 0.5, 0.5354], ["O", "1b", 0.4225, 0.5, 0.0225], ["O", "2c", 0.1979, 0.2127, 0.2516], ["O", "2c", 0.2822, 0.2081, 0.7563], ["O", "2c", 0.7023, 0.2944, 0.3332], ["O", "2c", 0.7825, 0.2858, 0.8346]], "relaxed_in": "r²SCAN+U (U = 1 eV on Ce and 1.4 eV on Ti)", "starting_structure": "a guess, made by putting other elements into another crystal's structure, and relaxing or resizing it with learned potentials"}, "values": {"sites": {"Ca1": {"Vzz_1e21_V_per_m2": -1.58, "asymmetry": 0.51, "isotope": "43Ca", "quadrupole_coupling_size_MHz": 1.56, "highest_NQR_line_MHz": 0.325}, "Ca2": {"Vzz_1e21_V_per_m2": -2.55, "asymmetry": 0.31, "isotope": "43Ca", "quadrupole_coupling_size_MHz": 2.52, "highest_NQR_line_MHz": 0.534}, "Ca3": {"Vzz_1e21_V_per_m2": -2.48, "asymmetry": 0.45, "isotope": "43Ca", "quadrupole_coupling_size_MHz": 2.45, "highest_NQR_line_MHz": 0.513}, "Ce": {"Vzz_1e21_V_per_m2": null}, "Ti1": {"Vzz_1e21_V_per_m2": 0.89, "asymmetry": 0.95, "Vzz_axis": "at 63° to its shortest bond (to O)", "isotope": "49Ti", "quadrupole_coupling_size_MHz": 5.33, "highest_NQR_line_MHz": 1.03}, "Ti2": {"Vzz_1e21_V_per_m2": -1.42, "asymmetry": 0.14, "Vzz_axis": "at 41° to its shortest bond (to O)", "isotope": "49Ti", "quadrupole_coupling_size_MHz": 8.49, "highest_NQR_line_MHz": 1.82}, "O1": {"Vzz_1e21_V_per_m2": 1.37, "asymmetry": 0.71, "isotope": "17O", "quadrupole_coupling_size_MHz": 0.845, "highest_NQR_line_MHz": 0.235}, "O2": {"Vzz_1e21_V_per_m2": 1.34, "asymmetry": 0.37, "isotope": "17O", "quadrupole_coupling_size_MHz": 0.83, "highest_NQR_line_MHz": 0.243}, "O3": {"Vzz_1e21_V_per_m2": -1.71, "asymmetry": 0.37, "isotope": "17O", "quadrupole_coupling_size_MHz": 1.06, "highest_NQR_line_MHz": 0.309}, "O4": {"Vzz_1e21_V_per_m2": 1.47, "asymmetry": 0.81, "isotope": "17O", "quadrupole_coupling_size_MHz": 0.909, "highest_NQR_line_MHz": 0.248}, "O5": {"Vzz_1e21_V_per_m2": -1.8, "asymmetry": 0.34, "isotope": "17O", "quadrupole_coupling_size_MHz": 1.11, "highest_NQR_line_MHz": 0.326}, "O6": {"Vzz_1e21_V_per_m2": 1.35, "asymmetry": 0.53, "isotope": "17O", "quadrupole_coupling_size_MHz": 0.837, "highest_NQR_line_MHz": 0.239}, "O7": {"Vzz_1e21_V_per_m2": -2.06, "asymmetry": 0.38, "isotope": "17O", "quadrupole_coupling_size_MHz": 1.28, "highest_NQR_line_MHz": 0.373}, "O8": {"Vzz_1e21_V_per_m2": 1.4, "asymmetry": 0.94, "isotope": "17O", "quadrupole_coupling_size_MHz": 0.865, "highest_NQR_line_MHz": 0.231}}}, "ground_state": {"method": "r²SCAN+U", "program": "dft", "energy_above_hull_meV_per_atom": 0, "magnetic_order": "ferrimagnetic"}, "notes_on_the_results": {"notes": ["In 10²¹ V/m², Vzz comes out as +7.94 (asymmetry 0.89) at Ce. That isn't given as a value, since the f shell may be partly filled, and this calculation can't be relied on for which of its orbitals are filled.", "At Ti1, a coarser mesh of k-points changes the gradient by 14%.", "At Ti2, a coarser mesh of k-points changes the gradient by 8%.", "At Ca1, Ca2, Ca3, O1, O2, O3, O4, O5, O6, O7 and O8, a coarser mesh of k-points may change the gradient by up to a quarter, or by 0.04 × 10²¹ V/m² where it is small.", "Where the asymmetry is near 1, Vzz's sign and axis say little.", "The remaining notes are on the crystal's structure and ground state.", "The electrons with a U may settle in several states, and this is the lowest that a search found in this cell.", "The ground state's Fermi level lies about 1.0 eV above a gap of about 2.5 eV, with 2 electrons between them for every 20 atoms.", "The crystal comes out as a metal with its U, which suits insulators: a U favours moments, and an order of charges or orbitals that would open a gap can be missed."]}, "run_times": {"this_property": ["r²SCAN+U single point with electric field gradients, 2 runs (20 atoms, spin-polarised): 3.2 min (392 k-points) and 8.1 min (810 k-points) on 16 vCPUs (Intel Xeon)."]}}